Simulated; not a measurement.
{"formula": "Ca2Mg3Ir", "space_group": "P6_3/mmc", "property": "Mössbauer parameters", "of": {"nucleus": "193Ir"}, "method": {"name": "r²SCAN", "program": "our DFT code", "known_error": "In our tests its isomer shifts missed 7 measured ones by 0.12 mm/s on average, of a range of 2.5, but none was in an alloy."}, "notes": ["The parameters are for atoms at rest. They are calculated with harder PAW data than usual. Velocities are for the γ ray of 73 keV. The splitting has the sign of eQVzz, for the ground level's tabulated quadrupole moment Q of +751 mb (Stone, IAEA, INDC(NDS)-0833, 2021).", "The isomer shift is against Ir metal, from the density at the nucleus by a straight line that is fitted to the measured shifts of 7 sites. So few sites make the known error itself unsure, and five of them are complex ions, which we calculated in salts of our own choice. We have compared this nucleus's splitting with measurement in only one oxide, where they agreed.", "Spin–orbit coupling is left out, which can move the gradients at and beside Ir. In our tests it moved some heavy elements' by next to nothing, and Bi's in Bi₂Se₃ by over half.", "In our repeats, our DFT code's and VASP's largest splittings of this nucleus differed by over a quarter in 8 of 34 crystals."], "structure": {"cell": {"a": 5.927, "c": 9.17}, "sites": [["Ca", "4f", "1/3", "2/3", 0.0508], ["Mg", "6h", 0.8426, 0.6852, 0.25], ["Ir", "2a", 0, 0, 0]], "relaxed_in": "r²SCAN", "starting_structure": "a calculated one from the Open Quantum Materials Database"}, "values": {"sites": {"Ir": {"isomer_shift_mm_per_s": 0.47}}}, "ground_state": {"method": "r²SCAN", "program": "our DFT code", "energy_above_hull_meV_per_atom": 70, "magnetic_order": "none"}, "notes_on_the_results": {"notes": ["At Ir the calculation gives a quadrupole splitting of −0.03 mm/s, from Vzz = −0.164 along c and η = 0 (a coarser mesh of k-points changes it by 0.09 mm/s), with Vzz in 10²¹ V/m². The mesh changes the quadrupole splitting by more than its size, so it isn't given as a value.", "By Löwdin's projections, Ir's d orbitals hold 8.63 electrons, and dxy + dx²−y² − (dxz + dyz)/2 − dz² is −0.07, with z along the axis of Vzz. These counts move charge from anions to cations, so they compare only between sites with like neighbours, and to about 0.03 electron. A positive imbalance makes Vzz more positive, but uneven p orbitals, which aren't counted, often outweigh it."]}, "run_times": {"this_property": ["Our DFT code, r²SCAN single point with electric field gradients (12 atoms, 847 k-points, 800 eV cutoff): 24 s on 16 vCPUs (AMD EPYC).", "Our DFT code, r²SCAN single point with electric field gradients (12 atoms, 486 k-points, 800 eV cutoff): 82 s on 4 vCPUs (Intel Xeon).", "Our DFT code, r²SCAN single point (12 atoms, 486 k-points): 35 s on 4 vCPUs (Intel Xeon).", "Together these used 14 vCPU-minutes."]}}